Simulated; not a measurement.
{"formula": "K3Tm3US8", "space_group": "R-3m", "property": "effective masses", "method": {"name": "r²SCAN+rVV10 without spin–orbit coupling or phonons, as the bare bands' conductivity masses, averaged over each edge's carriers at 300 K", "program": "Our DFT code and BoltzTraP2 26.3.1"}, "notes": ["A carrier's mass is the harmonic mean over directions.", "The distance to the next band is the least at one k-point, among the states within 0.1 eV of the edge.", "The masses are averaged over magnetic domains.", "Real 4f levels, which are left out, can lie within the gap, and then take the place of a band edge.", "The moments are held in their order, which a real crystal may have lost at 300 K. Another order, even of nearly the same energy, can halve or double a heavy mass.", "Values are capped at 50 mₑ. A heavier mass is only rough, and the interpolation's noise can make it far too light.", "In reality an actinide's 5f bands are much changed by spin–orbit coupling and by correlation, which are left out, so the figures for any edge that is made of them are only a rough guide.", "The remaining notes are on the crystal's structure and ground state.", "Tm is calculated as trivalent, with its 4f electrons held in the core, so their moment and levels are left out. Its PAW file is pslibrary's, regenerated with an added f projector that was set by agreement with VASP.", "Tm's empty 4f level may really lie below the conduction band, and narrow the gap.", "A partly filled 5f shell has several states in r²SCAN, and a calculation can end in one that is up to 0.1 eV per atom above the lowest, with another gap and another ranking of the magnetic orders.", "The ground state's moments on uranium are the spins alone, without the orbital moments that spin–orbit coupling brings. The real moments on uranium, and their order, may be quite different, or they may vanish.", "r²SCAN puts the filled 5f levels of uranium too high and the empty ones too low, so the real gap may be much wider than r²SCAN's.", "r²SCAN+rVV10 can choose the wrong magnetic order, or give one to a crystal that really has none."], "caution": "Some of these results are doubtful; see the notes after them.", "values": {"electron_mass_mₑ": 10, "electron_masses_by_direction_mₑ": {"in the ab plane": 6.9, "along c": "over 50"}, "electron_density_of_states_mass_mₑ": 8.4, "effective_density_of_conduction_states_at_300_K_per_cm3": 6.1e+20, "distance_to_the_next_conduction_band_of_its_spin_eV": 0.12, "hole_mass_mₑ": 24, "hole_masses_by_direction_mₑ": {"in the ab plane": 16, "along c": "over 50"}, "hole_density_of_states_mass_mₑ": 11, "effective_density_of_valence_states_at_300_K_per_cm3": 9.1e+20, "distance_to_the_next_valence_band_of_its_spin_eV": 0.05}, "structure": {"cell": {"a": 7.913, "c": 22}, "sites": [["K", "9d", 0.5, 0, 0.5], ["Tm", "9e", 0.5, 0, 0], ["U", "3a", 0, 0, 0], ["S", "6c", 0, 0, 0.2668], ["S", "18h", 0.1674, 0.8326, 0.0662]], "relaxed_in": "r²SCAN+rVV10", "starting_structure": "a calculated one from the Alexandria database"}, "ground_state": {"method": "r²SCAN+rVV10", "program": "our DFT code", "energy_above_hull_meV_per_atom": 16, "magnetic_order_without_4f_moments": "antiferromagnetic"}, "notes_on_the_results": {"notes": ["Electrons: 6.87 mₑ in the ab plane and 2000 along c, with a harmonic mean of 10.3. Their density-of-states mass, with all bands and valleys, is 8.40 mₑ. At the edge's own wavevector, the next band of its spin lies 0.27 eV higher. Among the states within 0.1 eV of the edge, that vertical distance falls to about 0.12 eV.", "Holes: 16.2 mₑ in the ab plane and 270 along c, with a harmonic mean of 23.5. Their density-of-states mass, with all bands and valleys, is 11.0 mₑ. At the edge's own wavevector, the next band of its spin lies 0.05 eV lower. Among the states within 0.1 eV of the edge, that vertical distance is no smaller.", "The gap of these bands, 0.92 eV, is well under HSE06's, 2.76, so their edges may be other states than the real ones, or have other shapes.", "The magnetic cell is twice as large as the crystal's primitive cell. That folds the bands, so the next band can be the same one, brought from another wavevector.", "The remaining notes are on the crystal's structure and ground state.", "A distortion to a lower symmetry strains the crystal by up to 0.2%, which is averaged out in the structure that is given.", "A further run in VASP shows that spin–orbit coupling may open, close or invert a gap in the ground state."], "on_the_method": {"known_error": "We have no test on magnets or on bands as narrow as its electrons' and holes', whose masses depend strongly on the functional, and whose real carriers often hop as small polarons."}}, "run_times": {"this_property": ["Our DFT code, r²SCAN+rVV10 single point with band energies, 4 runs (30 atoms, 60 k-points, spin-polarised): from 2.1 min (bands at 252 k-points) to 3.4 min (bands at 42 k-points) on 16 vCPUs, summing to 12 min.", "BoltzTraP2, band interpolation and Boltzmann transport (30 atoms, 10 bands, 254 irreducible k-points): 4 s on 4 vCPUs (AMD EPYC).", "Together these used 3.1 vCPU-hours."]}}